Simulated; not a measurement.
{"formula": "Cs3PaU2O9", "space_group": "P-3m1", "property": "refractive index and optical absorption", "method": {"name": "r²SCAN by independent particles, moved to HSE06's gap, without excitons, local fields, phonons or spin–orbit coupling", "program": "dft", "known_error": "We have no test on magnets, and in our tests on 54 other crystals with direct gaps over 1.2 eV, it missed the refractive index measured below the gap by 3% on average."}, "notes": ["Spin–orbit coupling, which is left out, splits a partly filled f shell, and may change the gap and this spectrum markedly.", "The onsets share the error of HSE06's gap. We have no test on such magnets, and in our tests on four magnetic dioxides of actinides HSE06 missed the measured gap by 0.3 eV on average.", "The remaining notes are on the crystal's structure and ground state.", "Few compounds of Pa have been made, so a missing competing phase is likelier than usual.", "A partly filled 5f shell has several states in r²SCAN, and a calculation can end in one that is up to 0.1 eV per atom above the lowest, with another gap and another ranking of the magnetic orders.", "The ground state's moments on uranium are the spins alone, without the orbital moments that spin–orbit coupling brings. The real moments on uranium, and their order, may be quite different, or they may vanish.", "r²SCAN puts the filled 5f levels of uranium too high and the empty ones too low, so the real gap may be much wider than r²SCAN's, as it was by 1.5 to 2 eV in our tests of three dioxides.", "With spin–orbit coupling a gap in r²SCAN is usually too narrow, so it needn't be nearer the real one than the gap without.", "r²SCAN can choose the wrong magnetic order, or give one to a crystal that really has none."], "structure": {"cell": {"a": 6.223, "c": 7.622}, "sites": [["Cs", "1a", 0, 0, 0], ["Cs", "2d", "1/3", "2/3", 0.3327], ["Pa", "1b", 0, 0, 0.5], ["U", "2d", "1/3", "2/3", 0.8345], ["O", "3e", 0.5, 0, 0], ["O", "6i", 0.1676, 0.8324, 0.6679]], "relaxed_in": "r²SCAN", "starting_structure": "a calculated one from the Alexandria database"}, "values": {"refractive_index_at_long_wavelengths": 2.03, "electronic_permittivity": 4.11, "refractive_index_at_589_nm": 2.07, "birefringence_at_long_wavelengths": 0.0, "birefringence_at_589_nm": 0.0, "abbe_number": 36, "onset_of_direct_absorption_at_1_per_μm_eV": 5.54, "onset_above_band_gap_eV": 1.72, "onset_of_direct_absorption_at_10_per_μm_eV": 5.61, "direct_absorption_at_589_nm_per_μm": 0, "efficiency_of_an_ideal_solar_cell_0.5_μm_thick_by_direct_absorption_percent": 0.0}, "ground_state": {"method": "r²SCAN", "program": "dft", "energy_above_hull_meV_per_atom": 2, "magnetic_order": "antiferromagnetic"}, "notes_on_the_results": {"notes": ["Every transition is moved up by 2.13 eV, which makes the least direct gap 3.86 eV, as in HSE06. The band gap in HSE06 is 3.82 eV, and without phonons nothing is absorbed between the two.", "The transition across r²SCAN's least direct gap, at A, is forbidden or nearly so: its Kane energy 2|p|²/m is under 0.01 eV. The first transition at that point whose mean Kane energy is 1 eV or more lies 1.73 eV higher.", "Direct absorption that is under 1 per μm, but can still matter in a thick piece, begins at the least direct gap of 3.86 eV.", "The polarisations' onsets lie close together: their spread, from where one reaches 1 per μm to where all do, is 0.01 eV.", "Up to 11 eV, the mean ε₂, smoothed by 0.1 eV, has peaks of 4.6 at 5.8 eV, 6.2 at 7.9 eV and 4.4 at 9.0 eV.", "The shift exceeds the gap that it corrects, so the strength of the absorption near the edge is uncertain. Where that absorption is strong, the index is uncertain too, even at long wavelengths. In a magnet one shift for all transitions is crude, and those within an ion's own shell, which colour many such crystals, are missing. With Pa and uranium, spin–orbit coupling could lower the edge by anything from almost nothing to about 1.2 eV, and no value from this spectrum is corrected for that. If p, d or f levels of Pa and uranium form a band edge, spin–orbit coupling mixes them, which can brighten a weak or forbidden transition, though not one that parity forbids. r²SCAN misplaces the f levels of Pa and uranium, so the transitions from or to them are unreliable."]}, "run_times": {"this_property": ["HSE06 single point with band energies, 2 runs (15 atoms, 36 k-points, bands at 3 k-points, spin-polarised): 3.9 to 4.8 min each on 16 vCPUs (Intel Xeon).", "PBEsol+U single point, 2 runs (15 atoms, 18 k-points, spin-polarised): 20 to 21 s each on 4 vCPUs (Intel Xeon).", "PBEsol+U search for the lowest filling of the orbitals (15 atoms, 18 k-points, spin-polarised, light settings): 60 s on 4 vCPUs (Intel Xeon).", "r²SCAN single point with independent-particle optics, 2 runs (15 atoms, 144 k-points, spin-polarised): 93 s (1 k-point for the optics, 60 empty bands) and 91 min (88 empty bands, k·p interpolation between the k-points) on 4 vCPUs (Intel Xeon).", "Together these used 8.6 vCPU-hours."]}}